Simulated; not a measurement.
{"formula": "La21Mn8Sn7C12", "space_group": "Fm-3m", "property": "surface energy and work function", "of": {"face": "(1 1 0)", "termination": "2 Sn, with 2 La at 0.68 Å and 5 La at 1.46 Å beneath it as cut"}, "method": {"name": "r²SCAN on a slab", "program": "dft", "known_error": "In our r²SCAN tests on four faces of Fe and Ni, work functions were 0.25 to 1.0 eV too low, and Fe's mean surface energy matched measurement; other magnets' are untested."}, "notes": ["The slab was started in the crystal's magnetic order, and no other was tried at the face.", "The surface stress is rough: in our test on one face of a metal, it went from 0.8 to 1.9 N/m with the mesh and the thickness.", "The moments are sizes, for each element's outermost atoms, however deep those lie. Each is within a sphere whose radius is about 0.4 of its atom's shortest bond, so a change in that bond at the face changes the value by that alone.", "The cut isn't flat, but goes round some atoms.", "The cut breaks 16.3 La–La (3.85 to 4.02 Å), 11.2 La–Sn (3.39 to 3.95 Å), 4.1 La–C (2.67 Å) and 4.1 La–Mn (3.25 Å) bonds per nm², for the two new faces together.", "The slab is bare and stoichiometric. A learned potential (PET-OMat) chose its cut and starting positions, from which r²SCAN relaxed it. A reconstruction may have been missed, and no other thickness was tried.", "The values leave out spin–orbit coupling.", "The remaining notes are on the crystal's structure and ground state.", "r²SCAN can give a metal moments that are too large, or that the real one lacks, and can choose the wrong order."], "caution": "The crystal's structure or ground state is in some doubt; see the notes after the results.", "values": {"surface_energy_J_per_m2": 1.01, "work_function_eV": 3.09, "tensile_surface_stress_averaged_over_directions_N_per_m": 0.5, "outer_atoms_move_out_from_slab_middle_A": {"Sn": -0.38}, "moment_within_spheres_of_topmost_atoms_μB": {"Mn": 2.83}, "their_moment_within_spheres_in_the_crystal_μB": {"Mn": 2.17}}, "structure": {"cell": {"a": 16.646}, "sites": [["La", "4a", 0, 0, 0], ["La", "32f", 0.1336, 0.1336, 0.1336], ["La", "48i", 0.5, 0.1678, 0.1678], ["Mn", "32f", 0.308, 0.308, 0.308], ["Sn", "4b", 0.5, 0.5, 0.5], ["Sn", "24e", 0.2092, 0, 0], ["C", "48g", 0.1109, 0.25, 0.25]], "relaxed_in": "r²SCAN", "starting_structure": "a measured one from the Crystallography Open Database", "slab": {"atoms": 96, "thickness_A": 11.8, "surface_cell": {"a": 11.77, "b": 16.65, "gamma": 90.0}}}, "ground_state": {"method": "r²SCAN", "program": "dft", "energy_above_hull_meV_per_atom": 0, "magnetic_order": "antiferromagnetic", "kind_of_order_is_decided_in_this_method": false}, "notes_on_the_results": {"notes": ["The remaining notes are on the crystal's structure and ground state.", "The magnetic order is undecided, since the lowest states are too close to rank with confidence.", "Against the structure on which the magnetic orders were first compared, the lowest one's relaxation shifts atoms by up to 0.06 Å."]}, "run_times": {"this_property": ["The learned potential PET-OMat, first guess at the structure, which DFT may not use (48 atoms): 9 s on 4 vCPUs (AMD EPYC).", "The learned potential PET-OMat, screening and relaxations of candidate slabs, 3 runs (at most 96 atoms): from 43 s (1 face) to 2.2 min (3 faces) on 16 vCPUs (Intel Xeon), summing to 3.9 min.", "r²SCAN relaxation in a fixed cell, 3 runs (96 atoms, spin-polarised, cell with vacuum): from 17 min (16 k-points, 8 steps) to 19 min (12 k-points, 7 steps) on 32 vCPUs (Intel Xeon), summing to 53 min.", "r²SCAN relaxation in a fixed cell (96 atoms, 16 k-points, spin-polarised, cell with vacuum, 8 steps): 12 min on 16 vCPUs (Intel Xeon).", "r²SCAN single point, 4 runs (spin-polarised): from 10 min to 20 min (both of those: 96 atoms, 25 k-points, cell with vacuum) on 16 vCPUs (Intel Xeon), summing to 55 min.", "r²SCAN single point, 3 runs (spin-polarised): from 9.2 min (96 atoms, 20 k-points, cell with vacuum) to 12 min (48 atoms, 240 k-points) on 32 vCPUs (Intel Xeon), summing to 31 min.", "Together these used 64 vCPU-hours.", "These runs were for 4 cuts of its faces together."]}}